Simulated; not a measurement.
{"formula": "Mn2FeRuN4", "space_group": "P1", "property": "Mössbauer parameters", "of": {"nucleus": "99Ru"}, "method": {"name": "r²SCAN", "program": "dft", "known_error": "In our tests its isomer shifts missed 11 measured ones by 0.06 mm/s on average, of a range of 1.9."}, "notes": ["The parameters are for atoms at rest. Velocities are for the γ ray of 89.4 keV. The coupling is eQVzz, for the excited level's tabulated quadrupole moment Q of +231 mb (Stone, IAEA, INDC(NDS)-0833, 2021).", "The hyperfine field rests on the calculated magnetic order, leaves out its orbital and dipolar parts, which can be as large, and isn't given as a value. In our tests on two oxides, with parallel spins, it was 0.9 and 2.9 times the measured one.", "The isomer shift is against Ru metal, from the density at the nucleus by a straight line that is fitted to the measured shifts of 11 sites. Four of those are complex ions, which we calculated in salts of our own choice. We haven't compared this nucleus's calculated couplings with measured ones.", "The gradients are those of the magnetic state, whose order, uneven filling of the orbitals or slight distortion can give a site a gradient or an asymmetry that the structure's symmetry forbids.", "The remaining notes are on the crystal's structure and ground state.", "r²SCAN can give a metal moments that are too large, or that the real one lacks, and can choose the wrong order."], "caution": "The crystal's structure or ground state is in some doubt; see the notes after the results.", "structure": {"cell": {"a": 4.398, "b": 4.461, "c": 5.403, "alpha": 113.95, "beta": 113.52, "gamma": 90.21}, "sites": [["Mn", "1a", 0, 0, 0], ["Mn", "1a", 0.247, 0.728, 0.505], ["Fe", "1a", 0.4506, 0.4796, 0.9968], ["Ru", "1a", 0.7138, 0.2628, 0.4958], ["N", "1a", 0.096, 0.1021, 0.7243], ["N", "1a", 0.3555, 0.8651, 0.2527], ["N", "1a", 0.6181, 0.6306, 0.7828], ["N", "1a", 0.8512, 0.3673, 0.2407]], "relaxed_in": "r²SCAN", "starting_structure": "a calculated one from the Open Quantum Materials Database"}, "values": {"sites": {"Ru": {"isomer_shift_mm_per_s": -0.17, "quadrupole_coupling_mm_per_s": -0.31, "Vzz_1e21_V_per_m2": -4.04, "asymmetry": 0.56, "Vzz_axis": "towards a neighbouring N", "contact_hyperfine_field_T": null}}}, "ground_state": {"method": "r²SCAN", "program": "dft", "energy_above_hull_meV_per_atom": 166, "magnetic_order": "antiferromagnetic"}, "notes_on_the_results": {"notes": ["At Ru the calculation gives a contact hyperfine field of size 14.3 T.", "By Löwdin's projections, Ru's d orbitals hold 6.78 electrons, and dxy + dx²−y² − (dxz + dyz)/2 − dz² is −0.19, with z along the axis of Vzz. These counts move charge from anions to cations, so they compare only between sites with like neighbours, and to about 0.03 electron. A positive imbalance makes Vzz more positive, but uneven p orbitals, which aren't counted, often outweigh it.", "The remaining notes are on the crystal's structure and ground state.", "The crystal's relaxation began in space group I-4 with 8 atoms in the primitive cell, and didn't keep that symmetry.", "Against the structure on which the magnetic orders were first compared, the lowest one's relaxation strains the crystal by up to 2.1% and shifts atoms by up to 0.15 Å."]}, "run_times": {"this_property": ["r²SCAN single point with electric field gradients, 2 runs (16 atoms, spin-polarised): 3.8 min (528 k-points) and 4.8 min (1,120 k-points) on 16 vCPUs (Intel Xeon).", "r²SCAN single point (16 atoms, 512 k-points, spin-polarised): 2.9 min on 16 vCPUs (Intel Xeon).", "Together these used 3.1 vCPU-hours."]}}